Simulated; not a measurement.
{"formula": "Y2C", "space_group": "R-3m", "property": "barrier to an atom's migration", "of": {"atom": "Y", "mechanism": "vacancy", "path": "the easiest that leads in all three directions"}, "method": {"name": "r²SCAN+rVV10 in a supercell, on paths from nudged elastic bands in the learned potential PET-OMat", "program": "The DFT code, with UPET 0.3.1 and ASE 3.30 for the paths"}, "notes": ["The barrier is the least energy, above the lowest form of one isolated vacancy, at which the hops that were found join into one network in three directions. The energy to make the vacancy, its binding to other defects, and zero-point motion are left out.", "The supercell has 48 atoms and repeats every 10.3 Å, with the crystal's lattice held. The vacancy is neutral, since the crystal is a metal.", "Each energy has its own size correction, for the strain between the defect and its periodic copies, which the potential finds in a cell of 192 atoms.", "PET-OMat takes no spins as input, and learned mostly from parallel ones.", "The search follows a limited number of forms and hops, and can miss a lower path.", "Fixed settings of the search for hops, unless a run says otherwise: BFGS relaxes the defect's forms to 0.015 eV/Å or for 150 steps, whichever comes first. Each hop is first relaxed halfway along, in up to 5 of the roomiest ways past the atoms in between. Only hops that may bear on a barrier, and a few more, get a band, by one of those ways. Another way gets one only if its middle lies below that band's top, so a lower way can be missed. A band starts with 5 to 9 images between its ends, and has springs of 1 eV/Å² and the improved tangent. FIRE moves it to 0.3 eV/Å or for 25 steps, and then, with its top image climbing and looser limits for the others, to 0.04 eV/Å or for 80 steps. A band that passes a resting place is split there. A top image that hasn't settled is then moved on its own, by BFGS. A hop is given up if its ends relax to other places, if over 0.12 eV/Å is left on its top image, or if an atom jumps over 2.2 Å between images. In a larger cell BFGS relaxes each form and saddle to 0.01 eV/Å or for 110 steps, with a saddle kept from moving along its band. Any band still running 120 minutes into the search is stopped, and so is any relaxation at 180 minutes.", "Fixed settings of DFT's correction of a hop: it takes up to 10 quasi-Newton steps, which start from the potential's force constants and move no atom over 0.2 Å. They end once the next is predicted to change the energy by under 0.02 eV, or 0.06 after the last that is allowed, and that change is added. A saddle whose first forces reach 0.15 eV/Å (rms) is also tested by a step off it, if any step is left."], "caution": "Some of these results are doubtful; see the notes after them.", "values": {"barrier_in_all_three_directions_eV": 2.72, "hops_calculated_in_DFT": [{"between": "two Y sites", "length_Å": 4.01, "direction": "along ⟨2 −2 1⟩", "saddle_above_the_lowest_form_eV": 2.72}], "neighbours_of_the_moving_atom": {"at_the_limiting_saddle": "2 C at 3.05 to 3.11 Å and 4 Y at 3.35 Å", "nearest_other_atom_there": "Y at 4.01 Å", "nearest_C_there_had_they_not_moved": "3.21 to 3.24 Å", "nearest_C_when_it_is_on_its_lattice_site": "3 at 2.48 Å"}, "size_correction_in_the_barrier_eV": -0.06, "by_the_learned_potential_alone": {"barrier_in_all_three_directions_eV": 2.6, "energies_along_the_limiting_hop_without_size_correction_eV": [0.0, 0.51, 1.44, 2.24, 2.67, 2.32, 1.53, 0.54, 0.01], "limiting_hop_bows_by_Å": 0.1}}, "structure": {"cell": {"a": 3.609, "c": 18.311}, "sites": [["Y", "6c", 0, 0, 0.2601], ["C", "3a", 0, 0, 0]], "relaxed_in": "r²SCAN+rVV10", "starting_structure": "a measured one from the Crystallography Open Database"}, "ground_state": {"method": "r²SCAN+rVV10", "program": "dft", "energy_above_hull_meV_per_atom": 0, "magnetic_order": "ferromagnetic"}, "notes_on_the_results": {"notes": ["The potential's own figures, the neighbours at the saddle and the size corrections come from structures that the learned potential PET-OMat relaxed and DFT didn't. The potential was trained on PBE.", "For the vacancy and the saddle, DFT's energy is that of a structure which the potential relaxed and DFT didn't, since DFT's forces on it were already small. The path also needs 1 other kind of hop, with a lower saddle, which this calculation left to the potential.", "The supercell's net moment is 5.5 μB with the vacancy at rest, and 3.0 at the saddle. Each was started from one pattern of spins, and other states of the spins or orbitals, which weren't searched, could shift the barrier.", "On the potential's vacancy and saddle, r²SCAN+rVV10 found forces of 0.06 eV/Å (rms), for which the change from relaxing, under 0.02 eV, was only estimated.", "Of 5 candidate hops, the potential has a finished band for 3. With no correction for the cell's size, it has the limiting hop's top at 2.67 eV. The lowest hops that this calculation left to the potential are one of 3.40 Å, with its top at 1.43 eV; one of 3.61 Å along a, at 1.45 eV. Those with no finished band include one of 4.96 Å, whose roughly relaxed middle lies at 4.68 eV.", "The easiest path, which crosses the crystal in the ab plane, takes 1.38 eV, by a calculation that rests partly on structures which only the potential relaxed.", "In the supercell the potential has 1.45 eV for the saddle that limits its own easiest path, and on the same structures, with no atom moved, a second potential, MACE-MPA-0, has 1.49 eV.", "The remaining notes are on the crystal's structure and ground state.", "Learned potentials relaxed some other structures of this formula and put them higher, and DFT didn't calculate them, so one may still be lower.", "DFT often gives a metal weak moments that the real one lacks, so this one's may not be real."]}, "run_times": {"this_property": ["The learned potential PET-OMat, relaxations and nudged elastic bands for a vacancy's hops, then single points of the smaller cell in MACE-MPA-0 (47 atoms, at least 3 paths, minima and saddles relaxed again with 191 atoms): 84 s on 16 vCPUs (AMD EPYC).", "The learned potential PET-OMat, finite-difference Hessian to precondition DFT's steps, 2 runs (47 atoms): 16 to 40 s each on 4 vCPUs (AMD EPYC).", "r²SCAN+rVV10 single point, 2 runs (47 atoms, 54 k-points, spin-polarised): 2.7 to 7.7 min each on 16 vCPUs (AMD EPYC).", "Together these used 3.2 vCPU-hours."]}}